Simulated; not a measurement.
{"formula": "Ba2NpF8", "space_group": "C2/m", "property": "effective masses", "method": {"name": "r²SCAN without spin–orbit coupling or phonons, as the bare bands' conductivity masses, averaged over each edge's carriers at 300 K", "program": "The DFT code and BoltzTraP2 26.3.1"}, "notes": ["A carrier's mass is the harmonic mean over directions.", "The distance to the next band is the least at one k-point, among the states within 0.1 eV of the edge.", "A density-of-states mass is that of one band with both spins which would hold as many carriers.", "The moments are held in their order, which a real crystal may have lost at 300 K. Another order, even of nearly the same energy, can halve or double a heavy mass.", "Values are capped at 50 mₑ. A heavier mass is only rough, and the interpolation's noise can make it far too light.", "In reality an actinide's 5f bands are much changed by spin–orbit coupling and by correlation, which are left out, so the figures for any edge that is made of them are only a rough guide.", "Coordinates of k are in the reciprocal axes of the conventional cell.", "The remaining notes are on the crystal's structure and ground state.", "A partly filled 5f shell has several states in r²SCAN, and a calculation can end in one that is up to 0.1 eV per atom above the lowest, with another gap and another ranking of the magnetic orders.", "The ground state's moments on neptunium are the spins alone, without the orbital moments that spin–orbit coupling brings. The real moments on neptunium, and their order, may be quite different, or they may vanish.", "r²SCAN puts the filled 5f levels of neptunium too high and the empty ones too low, so the real gap may be much wider than r²SCAN's, as it was by 1.5 to 2 eV in our tests of three dioxides.", "r²SCAN can choose the wrong magnetic order, or give one to a crystal that really has none."], "caution": "Some of these results are doubtful; see the notes after them.", "values": {"electron_mass_mₑ": "over 50", "electron_masses_by_direction_mₑ": {"along b": "over 50", "along c": "over 50", "normal to the bc plane": "over 50"}, "electron_density_of_states_mass_mₑ": 25, "effective_density_of_conduction_states_at_300_K_per_cm3": 3.1e+21, "conduction_bottom_at": "zone-boundary point k = (0.5, 0.5, 0)", "distance_to_the_next_conduction_band_of_its_spin_eV": 0.14, "distance_to_the_conduction_bottom_of_the_other_spin_eV": 0.87, "hole_mass_mₑ": 48, "hole_masses_by_direction_mₑ": {"along b": 16, "along c": "over 50", "normal to the bc plane": "over 50"}, "hole_density_of_states_mass_mₑ": 18, "effective_density_of_valence_states_at_300_K_per_cm3": 1.9e+21, "valence_top_at": "zone-boundary point k = (0.5, 0.5, −0.5)", "distance_to_the_next_valence_band_of_its_spin_eV": 0.1, "distance_to_the_valence_top_of_the_other_spin_eV": 2.16}, "structure": {"cell": {"a": 15.279, "b": 4.219, "c": 5.658, "beta": 110.03}, "sites": [["Ba", "4i", 0.3239, 0, 0.3179], ["Np", "2a", 0, 0, 0], ["F", "4i", 0.0946, 0, 0.3864], ["F", "4i", 0.132, 0, 0.9271], ["F", "4i", 0.2834, 0, 0.7391], ["F", "4i", 0.487, 0, 0.2008]], "relaxed_in": "r²SCAN", "starting_structure": "a calculated one from the Alexandria database"}, "ground_state": {"method": "r²SCAN", "program": "dft", "energy_above_hull_meV_per_atom": 1, "magnetic_order": "ferromagnetic", "kind_of_order_is_decided_in_this_method": false}, "notes_on_the_results": {"notes": ["The conduction band comes within 0.02 eV of its bottom at the zone-boundary point k = (0.5, 0.5, −0.5) too.", "Electrons, whose edge lies at the zone-boundary point k = (0.5, 0.5, 0): 64 mₑ along b, 400 along c and 12000 normal to the bc plane, with a harmonic mean of 160. Their band comes within 0.02 eV of that edge at the zone-boundary point k = (0.5, 0.5, −0.5), where the gap counts as direct. Their density-of-states mass, that of one band with both spins which would hold as many carriers as all their valleys do, is 24.9 mₑ. At the edge's own wavevector, the next band of its spin lies 0.20 eV higher. Among the states within 0.1 eV of the edge, that vertical distance falls to about 0.14 eV. The other spin's edge lies about 0.87 eV higher.", "Holes, whose edge lies at the zone-boundary point k = (0.5, 0.5, −0.5): 16.5 mₑ along b, 450 along c and 10000 normal to the bc plane, with a harmonic mean of 47.8. Their density-of-states mass, that of one band with both spins which would hold as many carriers as all their valleys do, is 18.1 mₑ. At the edge's own wavevector, the next band of its spin lies 0.15 eV lower. Among the states within 0.1 eV of the edge, that vertical distance falls to about 0.10 eV. The other spin's edge lies about 2.16 eV lower.", "The gap of these bands, 1.56 eV, is well under HSE06's, 3.99, so their edges may be other states than the real ones, or have other shapes.", "The remaining notes are on the crystal's structure and ground state.", "The magnetic order is undecided, since the lowest states are too close to rank with confidence."], "on_the_method": {"known_error": "We have no test on magnets or on bands as narrow as its electrons' and holes', whose masses depend strongly on the functional, and whose real carriers often hop as small polarons."}}, "run_times": {"this_property": ["r²SCAN single point with band energies, 5 runs (11 atoms, 240 k-points, spin-polarised): from 10 s (bands at 1 k-point) to 25 s (bands at 94 k-points) on 16 vCPUs, summing to 89 s.", "BoltzTraP2, band interpolation and Boltzmann transport (11 atoms, 6 bands, 94 irreducible k-points): 4 s on 4 vCPUs (AMD EPYC).", "Together these used 24 vCPU-minutes."]}}